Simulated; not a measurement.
{"formula": "MoSeS", "space_group": "R3m", "property": "point defect", "of": {"defect": "interstitial H"}, "method": {"name": "DD-RSH-CAM supercell at one k-point, with the atoms held where r²SCAN+rVV10 left them after a search in PBEsol, and corrected for its size", "program": "VASP 6.6.1, with our DFT code for the band gap and the permittivities, and pydefect 0.10.1 for the correction", "known_error": "This sort of defect wasn't checked systematically, but donors' levels deeper than 0.1 eV were 0.4 eV from measured ones on average, and anion vacancies' 0.2 eV."}, "notes": ["Charges from +1 to −1 were calculated, in a supercell of 48 atoms whose images lie 9.8 Å apart. There, at one mean-value k-point, away from Γ, VASP relaxed twelve defect structures with PBEsol, and then, with r²SCAN+rVV10, the best at each charge that the defect held. A relaxation stops, often at its first step in the second functional, once it is predicted to gain under 4 meV more in the first or 8 meV in the second, and that gain is counted. One that runs out of steps may have up to 50 meV left. The size correction (after Kumagai and Oba) uses a static permittivity of 6.6 to 16.0 by axis.", "VASP then ran DD-RSH-CAM on three of the defect's structures and on the perfect cell, with the atoms held. Those are the states that were stable in r²SCAN or might become so, and the hybrid hasn't tested any other charge. The valence-band top is the perfect cell's highest level, moved by r²SCAN's step from its k-point to the true top, and the gap of 1.3 eV is DD-RSH-CAM's by our DFT code. DD-RSH-CAM's share of exact exchange falls from 100% at short range to 8% at long range, which is the inverse of the crystal's electronic permittivity, and is half way between at 0.4 Å. Where a band edge is made of d levels whose shell isn't full, DD-RSH-CAM's gap can be far too wide: by 1 to 3 eV in the monoxides from MnO to NiO (Liu et al., 2020, J. Phys.: Condens. Matter 32, 015502). In our tests it is 0.7 eV too wide in TiO₂, whose shell is empty, and in LiCoO₂, whose cobalt has no moment, it is 6.5 eV where HSE06 gives 4.2.", "Only its likeliest places were calculated, so a lower one may have been missed. Only the nearest neighbours are listed, so longer bonds may be left out."], "caution": "Some of these results are doubtful; see the notes after them.", "values": {"host_band_gap_eV": 1.34, "stable_charges": [1, 0, -1], "transition_levels": [{"charges": "+1/0", "above_valence_band_eV": 1.03, "below_conduction_band_eV": 0.31}, {"charges": "0/-1", "above_valence_band_eV": 1.32, "below_conduction_band_eV": 0.02}]}, "structure": {"cell": {"a": 3.24, "c": 19.014}, "sites": [["Mo", "3a", 0, 0, 0], ["Se", "3a", 0, 0, 0.4223], ["S", "3a", 0, 0, 0.2534]], "relaxed_in": "r²SCAN+rVV10", "starting_structure": "a calculated one from the Open Quantum Materials Database"}, "ground_state": {"method": "r²SCAN+rVV10", "program": "our DFT code", "energy_above_hull_meV_per_atom": 7, "magnetic_order": "none"}, "notes_on_the_results": {"notes": ["As the Fermi level rises through the gap, the defect's charge goes from +1 to 0, then −1. (+1/0) lies 1.03 eV above the valence-band top and 0.31 eV below the conduction-band bottom. (0/−1) lies 1.32 eV above the valence-band top and 0.02 eV below the conduction-band bottom.", "Counting from the valence-band top, the study from r²SCAN+rVV10's energies, in HSE06's gap of 1.4 eV, has (+1/0) at 0.94 eV; (0/−1) at 1.29 eV. That puts (+1/0) 0.43 eV and (0/−1) 0.08 eV below HSE06's conduction-band bottom.", "At a charge of +1, it has 3 Mo at 1.88 Å. At a charge of 0, with one unpaired electron and 59% of the atoms' spin on two Mo, it has 3 Mo at 1.91 Å. At a charge of −1, it has 3 Se at 2.01 to 2.14 Å.", "The level (0/−1) lies so near the conduction-band bottom that the charge −1 may not be stable.", "The remaining notes are on the crystal's structure and ground state.", "At its size, the gap in r²SCAN+rVV10 is typically 20 to 40% too narrow, by our tests, and can be under half the real one."]}, "run_times": {"this_property": ["Our DFT code, r²SCAN DFPT permittivity and Born charges with their ground state (3 atoms, 338 k-points, further k-points of its own for the field's response): 17 s on 4 vCPUs (AMD EPYC).", "Our DFT code, RPA@r²SCAN dielectric matrix at one q-point with its ground state (3 atoms, 16 k-points, 517 empty bands, 150 eV screening cutoff): 5 s on 4 vCPUs (AMD EPYC).", "Our DFT code, DD-RSH-CAM single point, 2 runs (3 atoms, 432 k-points): 21 to 23 s each on 16 vCPUs (AMD EPYC).", "Our DFT code, DD-RSH-CAM's screened stand-in single point with band energies (3 atoms, 432 k-points, bands at 4 k-points): 53 s on 16 vCPUs (AMD EPYC).", "Our DFT code, r²SCAN single point, 2 runs (3 atoms): 4 s (196 k-points) and 4 s (722 k-points) on 4 vCPUs (AMD EPYC).", "Our DFT code, r²SCAN single point with band energies, 3 runs (3 atoms): from 3 s (196 k-points, bands at 37 k-points) to 7 s (432 k-points, bands at 4 k-points) on 4 vCPUs (AMD EPYC), summing to 15 s.", "Our DFT code, HSE06 single point with band energies (3 atoms, 432 k-points, bands at 3 k-points): 31 s on 16 vCPUs (AMD EPYC).", "Our DFT code, r²SCAN DFPT Γ-point phonons, permittivity and Born charges with their ground state (3 atoms, 338 k-points, further k-points of its own for the field's response): 37 s on 4 vCPUs (AMD EPYC).", "pydefect, finite-size charge corrections, 14 runs: 2 s each on 4 vCPUs (AMD EPYC), summing to 28 s.", "Its runs, timed or not, include those on the perfect crystal, and the semilocal search for the defect's structures."]}}